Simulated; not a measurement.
{"formula": "Sc4Ir3Zn", "space_group": "I4/mmm", "property": "relaxed structure and formation energy", "method": {"name": "r²SCAN", "program": "our DFT code", "known_error": "On alloys and other crystals with few anions or none in our tests, it missed measured formation enthalpies by 0.05 eV per atom and volumes by 1.5% on average. Its competing phases and elements may have used any of our builds. Put on one zero, their energies agreed within 0.13 meV per atom in nine of ten, but about one magnetic run in fifty ended in another state."}, "notes": ["A learned potential took the relaxation's first steps, and DFT finished it. No distortion of lower symmetry was looked for, except any that an order of spins or orbitals brings, so the crystal may be unstable against one.", "The values with spin–orbit coupling rest on a further run, with no atom moved. All the others leave it out. In our tests on six compounds, our DFT code and VASP differed by 0.01 eV per atom on average in the coupling's effect on the formation energy.", "The hull is built from a list of measured and predicted phases of these elements, in the same method. Most of those were relaxed by a learned potential and then loosely by DFT, which in a few left the potential's cell as it was.", "In our tests the cohesive energies of 22 transition metals missed by 0.4 eV per atom on average, and a compound carries its elements' errors in proportion.", "The states at the Fermi level are averaged over about 0.1 eV.", "A label such as Ir1 counts that element's sites, in the structure's order.", "The formation energy is relative to hcp Sc (ferromagnetic in r²SCAN, unlike the real metal; the moments lower that metal by about 40 meV per Sc atom), fcc Ir and hcp Zn."], "structure": {"cell": {"a": 4.535, "c": 13.173}, "sites": [["Sc", "8g", 0, 0.5, 0.1267], ["Ir", "2a", 0, 0, 0], ["Ir", "4e", 0, 0, 0.2513], ["Zn", "2b", 0, 0, 0.5]], "relaxed_in": "r²SCAN", "before_relaxation": {"source": "a calculated one from the Alexandria database", "space_group": "I4/mmm", "cell": {"a": 4.563, "c": 13.247}, "sites": [["Sc", "8g", 0, 0.5, 0.1269], ["Ir", "2a", 0, 0, 0], ["Ir", "4e", 0, 0, 0.2517], ["Zn", "2b", 0, 0, 0.5]]}}, "values": {"formation_energy_eV_per_atom": -0.953, "energy_above_hull_meV_per_atom": 15, "cohesive_energy_eV_per_atom": 5.82, "band_gap_eV": 0.0, "states_at_fermi_level_per_eV_per_atom": 0.39, "unenhanced_sommerfeld_coefficient_mJ_per_K2_per_mol_of_atoms": 0.92, "density_g_per_cm3": 10.08, "volume_Å3_per_atom": 16.93, "magnetic_order": "none", "formation_energy_with_spin_orbit_eV_per_atom": -0.942, "band_gap_with_spin_orbit_eV": 0.0, "states_at_fermi_level_with_spin_orbit_per_eV_per_atom": 0.37, "dimensions_of_bonding": 3, "is_polar": false, "nearest_neighbours_Å": {"Sc–Ir": 2.78, "Sc–Zn": 2.82}, "neighbours": {"Sc": "6 Ir (2 at 2.78, 2 at 2.80 and 2 at 2.82 Å), 2 Zn at 2.82 Å and 6 Sc (4 at 3.21, 1 at 3.25 and 1 at 3.34 Å)", "Ir1": "8 Sc at 2.82 Å, 4 Zn at 3.21 Å and 2 Ir at 3.31 Å", "Ir2": "8 Sc (4 at 2.78 and 4 at 2.80 Å), 5 Ir (4 at 3.21 and 1 at 3.31 Å) and 1 Zn at 3.28 Å", "Zn": "8 Sc at 2.82 Å and 6 Ir (4 at 3.21 and 2 at 3.28 Å)"}, "lowest_mixture_of_other_formulas": [{"formula": "Sc6Ir5Zn", "space_group": "Immm", "share_of_atoms": 0.75, "formation_energy_eV_per_atom": -1.012, "structure_is_from": "Alexandria"}, {"formula": "Sc2IrZn", "space_group": "Fm-3m", "share_of_atoms": 0.25, "formation_energy_eV_per_atom": -0.783, "structure_is_from": "the Materials Project"}], "energy_above_that_mixture_meV_per_atom": 2}, "notes_on_the_results": {"notes": ["The crystal lies 15 meV per atom above another structure of this formula, one built by analogy with a form of Sc₄Pt₃Zn, in space group R-3m. That structure has a formation energy of −0.968 eV per atom and 17.0 Å³ per atom, and is listed with 8 atoms in its primitive cell. On its own mesh of k-points, that structure's gap is zero in r²SCAN.", "The relaxed crystal is itself among the listed phases, one from Alexandria.", "No lower state came from starting with parallel spins."]}, "run_times": {"relaxation_and_ground_state": ["The learned potential PET-MAD, first guess at the structure, which DFT may not use (8 atoms): 14 s on 4 vCPUs (AMD EPYC).", "Our DFT code, r²SCAN single point, 5 runs (8 atoms): from 6 s (75 k-points, spin-polarised) to 11 s (800 k-points) on 4 vCPUs, summing to 37 s.", "Our DFT code, r²SCAN relaxation (8 atoms, 256 k-points, 5 steps): 8 s on 4 vCPUs (AMD EPYC 9R45).", "Our DFT code, r²SCAN single point with band energies (8 atoms, 400 k-points, bands at 153 k-points): 10 s on 4 vCPUs (AMD EPYC 9R45).", "Our DFT code, r²SCAN single point with density of states (8 atoms, 147 k-points, 1,176-point k-mesh for the density of states): 9 s on 4 vCPUs (Intel Xeon 6975P-C).", "Our DFT code, r²SCAN+SOC single point with density of states (8 atoms, 147 k-points, 1,176-point k-mesh for the density of states): 3 s on one H100 GPU.", "Together these used 5.2 vCPU-minutes and 3 s of an H100."]}}